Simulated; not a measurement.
{"formula": "Hf8C4N3", "space_group": "C2/m", "property": "relaxed structure and formation energy", "method": {"name": "r²SCAN", "program": "dft", "known_error": "On compounds other than oxides and halides in our tests, it missed measured formation enthalpies by 0.06 eV per atom and volumes by 1.6% on average. Its competing phases and elements may have used any of our builds. Put on one zero, their energies agreed within 0.13 meV per atom in nine of ten, but about one magnetic run in fifty ended in another state."}, "notes": ["A learned potential took the relaxation's first steps, and DFT finished it. No distortion of lower symmetry was looked for, except any that an order of spins or orbitals brings, so the crystal may be unstable against one.", "The values with spin–orbit coupling rest on a further run, with no atom moved. All the others leave it out.", "The hull is built from a list of measured and predicted phases of these elements, in the same method. Most of those were relaxed by a learned potential and then loosely by DFT, which in a few left the potential's cell as it was.", "In our tests the cohesive energies of 22 transition metals missed by 0.4 eV per atom on average, and a compound carries its elements' errors in proportion.", "The states at the Fermi level are averaged over about 0.1 eV.", "A label such as Hf1 counts that element's sites, in the structure's order.", "The formation energy is relative to hcp Hf, graphite and N₂ molecules.", "Our list of phases has no other structure of this formula, so none was compared."], "values": {"formation_energy_eV_per_atom": -1.415, "energy_above_hull_meV_per_atom": 0, "cohesive_energy_eV_per_atom": 7.8, "band_gap_eV": 0.0, "states_at_fermi_level_per_eV_per_atom": 0.21, "unenhanced_sommerfeld_coefficient_mJ_per_K2_per_mol_of_atoms": 0.5, "density_g_per_cm3": 13.05, "volume_Å3_per_atom": 12.87, "magnetic_order": "none", "formation_energy_with_spin_orbit_eV_per_atom": -1.414, "band_gap_with_spin_orbit_eV": 0.0, "states_at_fermi_level_with_spin_orbit_per_eV_per_atom": 0.21, "dimensions_of_bonding": 3, "is_polar": false, "nearest_neighbours_Å": {"Hf–C": 2.24, "Hf–N": 2.29}, "neighbours": {"Hf1": "3 C (1 at 2.24 and 2 at 2.29 Å), 2 N at 2.30 Å and 12 Hf at 3.17 to 3.32 Å", "Hf2": "3 C (1 at 2.27 and 2 at 2.30 Å), 3 N (2 at 2.29 and 1 at 2.32 Å) and 12 Hf at 3.22 to 3.26 Å [HfC₃N₃ octahedron]", "Hf3": "2 C at 2.24 and 2.29 Å, 3 N (1 at 2.29 and 2 at 2.30 Å) and 12 Hf at 3.17 to 3.32 Å", "Hf4": "4 C (1 at 2.25 and 3 at 2.30 Å), 1 N at 2.30 Å and 12 Hf at 3.17 to 3.31 Å", "C1": "6 Hf (4 at 2.24 and 2 at 2.25 Å)", "C2 and C3": "6 Hf at 2.27 to 2.30 Å", "N1 and N2": "6 Hf at 2.29 to 2.32 Å"}, "lowest_mixture_of_other_formulas": [{"formula": "Hf3C2N", "space_group": "Immm", "share_of_atoms": 0.6, "formation_energy_eV_per_atom": -1.428, "structure_is_from": "Alexandria"}, {"formula": "Hf2CN", "space_group": "I4_1/amd", "share_of_atoms": 0.267, "formation_energy_eV_per_atom": -1.568, "structure_is_from": "our own calculations"}, {"formula": "Hf3N", "space_group": "P6_322", "share_of_atoms": 0.133, "formation_energy_eV_per_atom": -1.051, "structure_is_from": "Alexandria"}], "energy_above_that_mixture_meV_per_atom": 0}, "structure": {"cell": {"a": 9.159, "b": 9.18, "c": 6.481, "beta": 134.86}, "sites": [["Hf", "4g", 0, 0.2443, 0], ["Hf", "4h", 0, 0.2523, 0.5], ["Hf", "4i", 0.2441, 0, 0.4874], ["Hf", "4i", 0.2455, 0, -0.0001], ["C", "2a", 0, 0, 0], ["C", "2d", 0, 0.5, 0.5], ["C", "4e", 0.25, 0.25, 0], ["N", "2c", 0, 0, 0.5], ["N", "4f", 0.25, 0.25, 0.5]], "relaxed_in": "r²SCAN", "before_relaxation": {"source": "a calculated one from the Alexandria database", "space_group": "C2/m", "cell": {"a": 9.182, "b": 9.202, "c": 6.5, "beta": 134.85}, "sites": [["Hf", "4g", 0, 0.2445, 0], ["Hf", "4h", 0, 0.252, 0.5], ["Hf", "4i", 0.2438, 0, 0.4864], ["Hf", "4i", 0.2457, 0, 0], ["C", "2a", 0, 0, 0], ["C", "2d", 0, 0.5, 0.5], ["C", "4e", 0.25, 0.25, 0], ["N", "2c", 0, 0, 0.5], ["N", "4f", 0.25, 0.25, 0.5]]}}, "notes_on_the_results": {"notes": ["Through its 2 to 4 C and 1 to 3 N, each Hf shares edges with 8 to 12 Hf, and corners with 6 to 9 Hf (Hf–C/N–Hf 92 to 180°).", "The relaxed crystal is itself among the listed phases, one from Alexandria.", "No lower state came from starting with parallel spins."]}, "run_times": {"relaxation_and_ground_state": ["The learned potential PET-MAD, first guess at the structure, which DFT may not use (15 atoms): 11 s on 4 vCPUs (Intel Xeon).", "r²SCAN single point, 4 runs (15 atoms): from 16 s (48 k-points, spin-polarised) to 44 s (192 k-points, spin-polarised, light settings) on 4 vCPUs, summing to 1.8 min.", "r²SCAN single point (15 atoms, 8×8×8 k-mesh): 3 s on one H100 GPU.", "r²SCAN relaxation (15 atoms, 192 k-points, 5 steps): 18 s on 16 vCPUs (AMD EPYC).", "r²SCAN single point with band energies (15 atoms, 6×6×6 k-mesh, bands at 282 k-points): 3.3 min on 4 vCPUs (AMD EPYC 7R13).", "r²SCAN single point with density of states (15 atoms, 5×5×5 k-mesh, 10×10×10 k-mesh for the density of states): 40 s on 4 vCPUs (AMD EPYC 9R45).", "r²SCAN+SOC single point with density of states (15 atoms, 5×5×5 k-mesh, 10×10×10 k-mesh for the density of states): 5 s on one H100 GPU.", "Together these used 28 vCPU-minutes and 8 s of an H100."]}}